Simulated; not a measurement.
{"formula": "KFe2O4(O2)", "space_group": "P-1", "property": "band gap", "method": {"name": "HSE06, without phonons or spin–orbit coupling", "program": "dft", "known_error": "In our tests on 44 magnetic insulators of 3d metals, HSE06 missed the measured gap, mostly an edge of absorption, by 0.7 eV on average, and was usually too wide."}, "notes": ["Whether the gap is direct is judged in the zone of the magnetic cell, which is twice as large as the crystal's primitive cell and folds its bands.", "The remaining notes are on the crystal's structure and ground state.", "r²SCAN+U can choose the wrong magnetic order, or give one to a crystal that really has none."], "caution": "The crystal's structure or ground state is in some doubt; see the notes after the results.", "values": {"band_gap_eV": 1.9, "gap_type": "indirect", "least_direct_gap_eV": 1.96, "sizes_of_the_largest_moments_within_atomic_spheres_μB": {"Fe": 3.16, "O": 0.53}}, "structure": {"cell": {"a": 5.939, "b": 6.006, "c": 7.163, "alpha": 69.78, "beta": 75.21, "gamma": 71.77}, "sites": [["K", "2i", 0.2021, 0.1661, 0.3886], ["Fe", "2i", 0.2291, 0.9042, 0.908], ["Fe", "2i", 0.4135, 0.4476, 0.7032], ["O", "2i", 0.0075, 0.4577, 0.9317], ["O", "2i", 0.0741, 0.9502, 0.1524], ["O", "2i", 0.2867, 0.5238, 0.4852], ["O", "2i", 0.3104, 0.7752, 0.7005], ["O", "2i", 0.4157, 0.1312, 0.7984], ["O", "2i", 0.4928, 0.6074, 0.0275]], "relaxed_in": "r²SCAN+U (U = 2.5 eV on Fe)", "starting_structure": "a guess, made by putting other elements into another crystal's structure, and relaxing or resizing it with learned potentials"}, "ground_state": {"method": "r²SCAN+U", "program": "dft", "energy_above_hull_meV_per_atom": 171, "band_gap_eV": 0.88, "magnetic_order": "antiferromagnetic", "kind_of_order_is_decided_in_this_method": false}, "notes_on_the_results": {"notes": ["The remaining notes are on the crystal's structure and ground state.", "Started from a learned potential's guess instead, DFT relaxes the crystal into another form, with space group P-1 and 15.67 Å³ per atom, which is 9 meV per atom lower, and which the energy above the hull doesn't count.", "The crystal holds O₂ or O₃ units that are hardly reduced. They gain from oxygen's fitted energy without having reacted, so it looks more stable than it is."]}, "run_times": {"this_property": ["HSE06 single point with band energies (36 atoms, 20 k-points, bands at 11 k-points, spin-polarised): 2.5 min on 16 vCPUs (Intel Xeon)."]}}